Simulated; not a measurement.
{"formula": "Bi2WO6", "space_group": "Pca2_1", "property": "the gap and the moments in a hybrid functional", "method": {"name": "a hybrid functional, starting from the crystal as relaxed in r²SCAN", "program": "dft", "settings": {"hybrid": "PBE0"}, "run_in": "PBE0", "as_run": ["The DFT code calculated the crystal as relaxed in r²SCAN, with no atom moved, in PBE0, which has 25% exact exchange at every range, with the rest of exchange and correlation from PBE."], "in_general": "Bands and any moments are made self-consistent in the hybrid from the ground state's magnetic order, with atoms held and without spin–orbit coupling. The less a crystal screens, the more exact exchange it needs. In our tests against 125 nonmagnetic solids' measured gaps, HSE06 was mostly nearer where PBE0 gave under 5 eV, which averaged 0.5 too wide. PBE0 was nearer above. Beyond 6.5 eV both fell short. The DFT code gives the levels and the moments, and our own scripts find the band edges among them.", "caveats": ["Spin–orbit coupling, which is left out, may narrow this gap. In our tests on 266 insulators with bismuth, pooled over methods from PBE and r²SCAN to hybrids and G₀W₀, it took 0.45 eV off the gap in the median, and up to 1.7."]}, "notes": ["The DFT code calculated the crystal as relaxed in r²SCAN, with no atom moved, in PBE0, which has 25% exact exchange at every range, with the rest of exchange and correlation from PBE."], "values": {"band_gap_by_PBE0_in_eV": 4.11}, "structure": {"cell": {"a": 5.48, "b": 16.569, "c": 5.5}, "sites": [["Bi", "4a", 0.0228, 0.0768, 0], ["Bi", "4a", 0.0242, 0.5768, 0.4917], ["W", "4a", -0.0042, 0.7503, 0.0297], ["O", "4a", 0.0701, 0.1422, 0.6092], ["O", "4a", 0.0755, 0.643, 0.0977], ["O", "4a", 0.2149, 0.7694, 0.7952], ["O", "4a", 0.2283, 0.2688, 0.8498], ["O", "4a", 0.2356, 1.0003, 0.2863], ["O", "4a", 0.2352, 0.5005, 0.7766]], "relaxed_in": "r²SCAN", "starting_structure": "a measured one from the Crystallography Open Database"}, "notes_on_the_results": {"notes": ["Band gap (PBE0): 4.11 eV, direct, at a point near k = (0.06, 0, 0). Spin–orbit coupling, which is left out, may narrow this gap. In our tests on 266 insulators with bismuth, pooled over methods from PBE and r²SCAN to hybrids and G₀W₀, it took 0.45 eV off the gap in the median, and up to 1.7. r²SCAN's own gap is 2.57 eV, and direct. Here k is in the reciprocal axes of the conventional cell."]}, "run_times": {"this_calculation": ["PBE0 single point with band energies (36 atoms, 18 k-points, bands at 7 k-points): 2.5 min on 16 vCPUs (AMD EPYC)."]}}